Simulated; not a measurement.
{"formula": "Cs2(AsF6)Cl", "space_group": "R-3m", "property": "refractive index and optical absorption", "method": {"name": "r²SCAN by independent particles, moved to HSE06's gap, without excitons, local fields, phonons or spin–orbit coupling", "program": "dft", "known_error": "In our tests on 54 crystals with direct gaps over 1.2 eV, it missed the refractive index measured below the gap by 3% on average, while Abbe numbers were about a quarter too high, and absorption near the edge was often only half the measured."}, "notes": ["The onsets rest on HSE06's gap, which is too narrow in such halides, and leave out excitons, which lower a real edge and so take back part of that error. In our tests on five, that gap lay from 1.5 eV under the measured edge of absorption to 0.3 above it.", "The remaining notes are on the crystal's structure and ground state.", "The gap of a halide in r²SCAN is typically 25 to 35% too narrow, by our tests."], "structure": {"cell": {"a": 5.392, "c": 54.613}, "sites": [["Cs", "6c", 0, 0, 0.1173], ["Cs", "6c", 0, 0, 0.284], ["As", "3a", 0, 0, 0], ["As", "3b", 0, 0, 0.5], ["Cl", "6c", 0, 0, 0.4166], ["F", "18h", 0.1516, 0.8484, 0.0185], ["F", "18h", 0.152, 0.848, 0.4816]], "relaxed_in": "r²SCAN", "starting_structure": "a calculated one from the Alexandria database"}, "values": {"refractive_index_at_long_wavelengths": 1.47, "electronic_permittivity": 2.16, "refractive_index_at_589_nm": 1.48, "birefringence_at_long_wavelengths": 0.007, "birefringence_at_589_nm": 0.007, "abbe_number": 63, "onset_of_direct_absorption_at_1_per_μm_eV": 5.14, "onset_above_band_gap_eV": 0.17, "onset_of_direct_absorption_at_10_per_μm_eV": 7.4, "direct_absorption_at_589_nm_per_μm": 0, "efficiency_of_an_ideal_solar_cell_0.5_μm_thick_by_direct_absorption_percent": 0.0}, "ground_state": {"method": "r²SCAN", "program": "dft", "energy_above_hull_meV_per_atom": 21, "magnetic_order": "none"}, "notes_on_the_results": {"notes": ["Every transition is moved up by 0.97 eV, which makes the least direct gap 5.08 eV, as in HSE06. The band gap in HSE06 is 4.97 eV, and without phonons nothing is absorbed between the two.", "The transition across r²SCAN's least direct gap, at Γ, is weak: its Kane energy 2|p|²/m is 0.29 eV, as a mean over polarisations (0.00 across c and 0.88 along c). The first transition at that point whose mean Kane energy is 1 eV or more lies 2.10 eV higher.", "Some polarisation reaches 1 per μm at 5.09 eV, and at 5.19 eV all of them do, a spread of 0.11 eV. By axis, it is first reached at 5.19 eV across c and 5.09 eV along c.", "Up to 12 eV, the mean ε₂, smoothed by 0.1 eV, has peaks of 1.2 at 7.8 eV and 2.4 at 9.3 eV."]}, "run_times": {"this_property": ["HSE06 single point with band energies (20 atoms, 16 k-points, bands at 3 k-points): 48 s on 16 vCPUs (Intel Xeon).", "r²SCAN single point with independent-particle optics (20 atoms, 49 k-points, 167 bands, k·p interpolation between the k-points): 2.2 min on 4 vCPUs (Intel Xeon).", "r²SCAN single point with independent-particle optics (20 atoms, 49 k-points, 1 k-point for the optics, 44 empty bands): 41 s on 4 vCPUs (Intel Xeon).", "Together these used 25 vCPU-minutes."]}}